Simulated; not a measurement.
{"material": "Fe(110) on Mo₂B(101) (CuAl₂ structure)", "family": "metal films on borides", "design": {"metal": "Fe(110)", "substrate": "Mo2B(101)"}, "interface": "Fe(110) on Mo₂B(101) (CuAl₂ structure)", "metal_structure": "bcc", "model": "A clean film on a clean face, at 0 K. It is strained to a common cell with at least six of its atoms to a layer, and never to a smaller one or a multiple of that, even where the two lattices match, so it usually meets the face at many different sites. The work of adhesion is the work to part them, or twice the metal's surface energy if that is less. The contact angle follows from it by the Young–Dupré equation.", "method": "r²SCAN+rVV10 with PAW at 450 eV, in the DFT code. The learned potential PET-MAD searched for the face's reconstruction and the film's placing, and DFT relaxed the lowest that it found, with the ceramic's lower half held and the film's outer layers rigid. There is no dipole correction. Each material's crystal and surface energy, and an insulator's band edges, were calculated once beforehand, and aren't among this design's timed runs.", "check_against_measurements": {"summary": "The work of adhesion was compared with published wetting, mostly read at second hand (Samsonov 1973, Passerone 2006 and 2007, and others). Nearly all is of liquid drops, whose works were divided by 0.78, the median ratio of the liquids' measured tensions to the calculated surface energies. On 18 pairs, changes were 1.21 J/m² off, against 1.36 for predicting none. All 18 were calculated to wet fully, though 13 were measured at over 90°, perhaps on oxidised faces. Each value is then twice the metal's surface energy, whatever the substrate. With one disputed pair, Cu on TiB₂, the method is no better than predicting no change. The height is unchecked. Those pairs are all on TiB₂, ZrB₂ and HfB₂, so the other borides are unchecked, as are films of Sb, Bi and compounds.", "properties": {"work of adhesion": {"bar": "missed, with an error in a change of 1.21 J/m² where at most 0.45 was allowed, and 55% of signs right where 80% were needed", "least_change_taken_as_resolved": "1.3 J/m²"}}}, "warnings": ["PET-MAD has no spin and distorts iron films, so this placing is little better than random. A defect left in the film can lower the work by about 0.25 J/m².", "The pair was screened for reactions by a potential with no spin, which can miss this metal's."], "work_of_adhesion_J_per_m2": 4.86, "work_to_part_J_per_m2": 4.86, "work_to_part_before_sides_relax_J_per_m2": 5.46, "work_to_part_by_PET_MAD_J_per_m2": 5.04, "given_back_as_sides_relax_J_per_m2": {"film": 0.31, "ceramic": 0.28}, "contact_angle_degrees": 45, "metal_surface_energy_J_per_m2": 2.84, "ceramic_surface_energy_mean_of_both_faces_J_per_m2": 3.54, "first_layer_above_highest_ceramic_atom_angstrom": 1.71, "first_layer_to_nearest_ceramic_atom": {"Fe–Mo": {"least_angstrom": 2.36, "mean_angstrom": 2.52, "film_atoms": 11, "film_atoms_near_the_least": 11, "near_means_within_angstrom": 0.35}, "Fe–B": {"least_angstrom": 2.15, "mean_angstrom": 2.42, "film_atoms": 11, "film_atoms_near_the_least": 9, "near_means_within_angstrom": 0.35}}, "in_the_top_angstrom_of_a_cell_of_the_bare_face": "2 Mo and 1 B", "area_angstrom2": 60.4, "film_principal_strains": [0.0117, -0.0578], "angle_as_laid_between_film_shortest_in_plane_bond_and_face_shortest_repeat_degrees": 9.5, "k_mesh": [6, 2, 1], "crystals": ["Mo₂B is indexed in I4/mcm, with a = 5.530 Å, c = 4.740 Å, as DFT relaxed it. It started from the Crystallography Open Database's entry 1511240, which PET-MAD relaxed first."], "structure_relaxed_by_PET_MAD": {"cell_angstrom": [[4.572, 0.0, 0.0], [0.887, 13.213, 0.0], [0.0, 0.0, 27.857]], "elements": ["Mo", "Mo", "Mo", "B", "B", "B", "Mo", "Mo", "Mo", "Mo", "Mo", "Mo", "B", "B", "B", "Mo", "Mo", "Mo", "Mo", "Mo", "Mo", "B", "B", "B", "Mo", "Mo", "Mo", "Mo", "Mo", "Mo", "B", "B", "B", "Mo", "Mo", "Mo", "Mo", "Mo", "Mo", "B", "B", "B", "Mo", "Mo", "Mo", "Mo", "Mo", "Mo", "B", "B", "B", "Mo", "Mo", "Mo", "Fe", "Fe", "Fe", "Fe", "Fe", "Fe", "Fe", "Fe", "Fe", "Fe", "Fe", "Fe", "Fe", "Fe", "Fe", "Fe", "Fe", "Fe", "Fe", "Fe", "Fe", "Fe", "Fe", "Fe", "Fe", "Fe", "Fe", "Fe", "Fe", "Fe", "Fe", "Fe", "Fe", "Fe", "Fe", "Fe", "Fe", "Fe", "Fe", "Fe", "Fe", "Fe", "Fe", "Fe"], "positions_angstrom": [[0.323, 4.518, 5.5], [3.668, 8.922, 5.5], [1.552, 0.114, 5.5], [1.335, 2.44, 5.777], [4.68, 6.844, 5.777], [3.451, 11.248, 5.777], [3.723, 1.814, 5.97], [2.494, 6.218, 5.97], [1.266, 10.623, 5.97], [2.578, 3.872, 7.101], [1.349, 8.277, 7.101], [4.693, 12.681, 7.101], [0.343, 3.2, 7.365], [3.687, 7.604, 7.365], [2.459, 12.009, 7.365], [1.426, 1.185, 7.744], [4.77, 5.589, 7.744], [3.541, 9.994, 7.744], [3.704, 1.85, 8.937], [2.475, 6.254, 8.937], [1.247, 10.659, 8.937], [3.617, 4.197, 9.232], [2.389, 8.601, 9.232], [1.161, 13.006, 9.232], [1.331, 3.638, 9.521], [4.675, 8.042, 9.521], [3.447, 12.447, 9.521], [1.293, 1.291, 10.731], [4.621, 5.69, 10.748], [3.421, 10.092, 10.737], [3.554, 0.79, 11.13], [2.294, 5.18, 11.154], [1.088, 9.574, 11.132], [3.532, 3.134, 11.33], [2.311, 7.526, 11.341], [1.102, 11.925, 11.321], [1.204, 3.637, 12.586], [4.573, 8.055, 12.612], [3.384, 12.463, 12.537], [2.495, 1.594, 12.687], [1.245, 5.997, 12.705], [4.623, 10.41, 12.71], [0.151, 1.126, 13.18], [3.458, 5.504, 13.198], [2.279, 9.894, 13.145], [3.3, 3.125, 14.437], [2.149, 7.52, 14.445], [1.044, 11.96, 14.353], [0.982, 2.587, 14.906], [4.457, 7.096, 14.953], [3.357, 11.466, 14.722], [2.297, 0.558, 14.789], [1.022, 4.988, 14.818], [4.51, 9.447, 14.87], [5.876, 6.403, 16.765], [3.563, 5.625, 16.18], [6.572, 4.036, 16.727], [5.496, 8.646, 16.861], [3.261, 7.944, 16.572], [4.919, 11.366, 16.631], [2.359, 10.107, 15.891], [5.33, 13.913, 16.374], [7.168, 12.285, 16.595], [5.236, 16.355, 16.582], [7.445, 15.04, 16.698], [7.065, 5.415, 18.476], [4.783, 4.498, 18.39], [2.782, 3.036, 18.554], [6.698, 7.819, 18.582], [4.32, 6.84, 18.43], [6.309, 10.296, 18.378], [3.971, 9.25, 18.422], [5.956, 12.742, 18.447], [3.749, 11.562, 18.543], [5.879, 15.121, 18.477], [3.769, 13.849, 18.42], [5.974, 6.731, 20.338], [3.815, 5.53, 20.338], [6.228, 4.329, 20.338], [5.719, 9.134, 20.338], [3.56, 7.932, 20.338], [5.465, 11.536, 20.338], [3.306, 10.335, 20.338], [5.211, 13.938, 20.338], [7.624, 12.737, 20.338], [4.956, 16.341, 20.338], [7.37, 15.14, 20.338], [7.18, 6.131, 22.357], [5.021, 4.929, 22.357], [2.862, 3.728, 22.357], [6.926, 8.533, 22.357], [4.767, 7.332, 22.357], [6.672, 10.935, 22.357], [4.513, 9.734, 22.357], [6.417, 13.338, 22.357], [4.258, 12.137, 22.357], [6.163, 15.74, 22.357], [4.004, 14.539, 22.357]]}, "structure_relaxed_by_DFT": {"cell_angstrom": [[4.572, 0.0, 0.0], [0.887, 13.213, 0.0], [0.0, 0.0, 27.857]], "elements": ["Mo", "Mo", "Mo", "B", "B", "B", "Mo", "Mo", "Mo", "Mo", "Mo", "Mo", "B", "B", "B", "Mo", "Mo", "Mo", "Mo", "Mo", "Mo", "B", "B", "B", "Mo", "Mo", "Mo", "Mo", "Mo", "Mo", "B", "B", "B", "Mo", "Mo", "Mo", "Mo", "Mo", "Mo", "B", "B", "B", "Mo", "Mo", "Mo", "Mo", "Mo", "Mo", "B", "B", "B", "Mo", "Mo", "Mo", "Fe", "Fe", "Fe", "Fe", "Fe", "Fe", "Fe", "Fe", "Fe", "Fe", "Fe", "Fe", "Fe", "Fe", "Fe", "Fe", "Fe", "Fe", "Fe", "Fe", "Fe", "Fe", "Fe", "Fe", "Fe", "Fe", "Fe", "Fe", "Fe", "Fe", "Fe", "Fe", "Fe", "Fe", "Fe", "Fe", "Fe", "Fe", "Fe", "Fe", "Fe", "Fe", "Fe", "Fe"], "positions_angstrom": [[0.323, 4.518, 5.5], [3.668, 8.922, 5.5], [1.552, 0.114, 5.5], [1.335, 2.44, 5.777], [4.68, 6.844, 5.777], [3.451, 11.248, 5.777], [3.723, 1.814, 5.97], [2.494, 6.218, 5.97], [1.266, 10.623, 5.97], [2.578, 3.872, 7.101], [1.349, 8.277, 7.101], [4.693, 12.681, 7.101], [0.343, 3.2, 7.365], [3.687, 7.604, 7.365], [2.459, 12.009, 7.365], [1.426, 1.185, 7.744], [4.77, 5.589, 7.744], [3.541, 9.994, 7.744], [3.704, 1.85, 8.937], [2.475, 6.254, 8.937], [1.247, 10.659, 8.937], [3.617, 4.197, 9.232], [2.389, 8.601, 9.232], [1.161, 13.006, 9.232], [1.331, 3.638, 9.521], [4.675, 8.042, 9.521], [3.447, 12.447, 9.521], [1.304, 1.274, 10.736], [4.641, 5.68, 10.743], [3.44, 10.084, 10.742], [3.577, 0.769, 11.109], [2.327, 5.167, 11.126], [1.125, 9.557, 11.118], [3.528, 3.112, 11.308], [2.326, 7.505, 11.318], [1.111, 11.907, 11.307], [1.209, 3.647, 12.554], [4.594, 8.041, 12.578], [3.398, 12.459, 12.543], [2.499, 1.59, 12.665], [1.267, 6.008, 12.682], [4.639, 10.406, 12.691], [0.158, 1.115, 13.175], [3.475, 5.494, 13.197], [2.303, 9.882, 13.165], [3.242, 3.09, 14.38], [2.16, 7.498, 14.436], [1.058, 11.915, 14.334], [0.92, 2.621, 14.953], [4.42, 7.029, 14.954], [3.364, 11.461, 14.746], [2.25, 0.583, 14.738], [1.034, 4.966, 14.729], [4.529, 9.372, 14.768], [5.677, 6.441, 16.77], [3.522, 5.348, 16.412], [6.108, 4.0, 16.821], [5.347, 8.73, 16.886], [3.228, 7.709, 16.758], [4.852, 11.227, 16.686], [2.505, 10.049, 16.119], [5.066, 13.7, 16.584], [7.238, 12.394, 16.743], [4.882, 16.122, 16.751], [7.263, 14.91, 16.819], [6.931, 5.852, 18.767], [4.761, 4.689, 18.765], [2.65, 3.469, 18.832], [6.618, 8.25, 18.837], [4.471, 7.071, 18.828], [6.375, 10.655, 18.695], [4.159, 9.499, 18.788], [6.15, 13.083, 18.789], [3.972, 11.901, 18.844], [5.951, 15.491, 18.824], [3.797, 14.275, 18.798], [5.713, 6.479, 20.862], [3.554, 5.278, 20.862], [5.968, 4.077, 20.862], [5.459, 8.882, 20.862], [3.3, 7.681, 20.862], [5.205, 11.284, 20.862], [3.046, 10.083, 20.862], [4.95, 13.687, 20.862], [7.364, 12.485, 20.862], [4.696, 16.089, 20.862], [7.109, 14.888, 20.862], [6.92, 5.879, 22.881], [4.761, 4.678, 22.881], [2.602, 3.476, 22.881], [6.666, 8.281, 22.881], [4.506, 7.08, 22.881], [6.411, 10.684, 22.881], [4.252, 9.482, 22.881], [6.157, 13.086, 22.881], [3.998, 11.885, 22.881], [5.903, 15.488, 22.881], [3.744, 14.287, 22.881]]}, "run_times": ["search of a film's placings with PET-MAD (98 atoms): 101 s on 16 vCPUs (AMD EPYC).", "r²SCAN+rVV10 relaxation of a slab, 6 runs (44 to 98 atoms): 61 to 3,319 s each on 16 vCPUs (Intel Xeon)."]}